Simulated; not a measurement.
{"subject": "wurtzite CdSe with Cl on 2.78% of the Se sites (4.9×10²⁰ cm⁻³)", "series": ["Dopants on 2.78% of the Se sites of wurtzite CdSe (4.9×10²⁰ cm⁻³)", "Cl on Se in wurtzite CdSe"], "host": {"name": "wurtzite CdSe", "space_group": "P6_3mc", "conventional_vectors_ang": {"a": [2.158, 3.738, 0.0], "b": [2.158, -3.738, 0.0], "c": [0.0, 0.0, -7.043]}, "about": "Its lattice was relaxed beforehand in our DFT code, with r²SCAN+rVV10.", "conduction_edge_at": "Γ", "valence_edge_at": "Γ"}, "cell": {"about": "One neutral dopant in a periodic cell with the undoped lattice, so the dopants form an ordered array, all of them substitutional, with no pairs, clusters or compensating defects. It doesn't show whether so much can be dissolved, or how much of it would be active in a real sample. In particular, one neutral dopant can't form a negative DX centre by taking another's electron.", "formula": "Cd36Se35Cl", "nearest_dopants_apart_ang": 12.9, "vectors_ang": [[6.474, -11.214, 0.0], [-6.474, -11.214, 0.0], [0.0, 0.0, -14.086]]}, "structure": {"method": "r²SCAN in VASP 6.6.1 (our patched build), on a k-mesh of 3×3×3, through Γ, with our own optimiser. PBEsol first relaxed 6 starts with no symmetry in a cell of 72 atoms: the dopant on its site, with its neighbours moved out or in, with a bond broken in either of two ways, and shaken. r²SCAN then relaxed the lowest few there, each with the symmetry that it nearly had, and the best once more with no symmetry and a bond stretched. A form with less symmetry is taken only if it's lower by about 0.03 eV. In r²SCAN, a dopant whose valence differs from the replaced atom's began with a moment, and unless one is given lost it, or was lower without it. A hybrid's own relaxation, which wasn't run, might trap a carrier that this leaves free.", "site": "Se site, beside 4 Cd", "point_group": "3m", "keeps_the_site's_symmetry": true, "dopant's_move_ang": 0.0, "bonds_ang": ["Cd 2.789", "Cd 2.789", "Cd 2.789", "Cd 2.794"], "the_replaced_atom's_bonds_ang": ["Cd 2.641", "Cd 2.641", "Cd 2.641", "Cd 2.646"], "atoms_near_the_dopant_ang": ["Cl 0.000 0.000 0.000", "Cd 0.000 2.636 0.912", "Cd -2.283 -1.318 0.912", "Cd 2.283 -1.318 0.912", "Cd 0.000 0.000 -2.794"]}, "lattice_strain": {"method": "r²SCAN in VASP 6.6.1 (our patched build): the doped cell's stress, less the undoped cell's and corrected for the plane waves' cutoff and the forces left on its atoms, over the host's stiffness. This is the strain that would free the cell, to first order, averaged over the dopant's orientations. It includes the free carriers' own effect. The bands below are at the undoped lattice, and the gap's further change is the undoped host's under this strain, in r²SCAN.", "known_error": "Against measured lattices, for 17 dopants in Si, Ge, diamond, GaAs, GaSb and two oxides, the median error in the strain over the dopants' density was 0.25 Å³, or 9%, with every sign right, which passed our check. In those oxides, Nb's in SrTiO₃ was 1% too large, and Sn's in In₂O₃ 37% too small. It has no layered host.", "mean_linear_strain_percent": 0.181, "by_axis_percent": {"across c": 0.15, "along c": 0.244}, "linear_strain_over_the_dopants'_density_ang3": 3.71, "gap's_further_change_eV": -0.015}, "bands": {"method": "Each method is a self-consistent run in VASP 6.6.1 (our patched build) on the structure above, with a Gaussian smearing of 0.08 eV and no spin–orbit coupling. Our own script unfolds its orbitals by projecting them on the host's Bloch states. A doped cell's band edge is where most of the weight of the host's edge state has gone, so the dopant's own states may lie in the gap beyond it. Where the dopant splits degenerate states, an edge or valley is the mean of those that fold onto one k-point of the cell. Changes are from the same cell with no dopant, and an edge's own shift is against the mean potential at the cores of the host's atoms beyond the dopant's neighbours. A share on an atom is that of the weight within all the atoms' spheres. Carriers count as free where over half of their orbital (or 35%, if that gives a whole number of them) lies on the host's few states nearest the edge, or nearly all on its nearest dozen, and the edge itself holds some. Two filled orbitals that share one such state evenly count as one. The plane waves reach 330 eV, with the PAW files Cd_GW, Cl_GW and Se_GW. The undoped host's Fermi surface for that many carriers comes from fine k-meshes of its primitive cell, in the same method, at 0 K, and gives the rigid bands' values. The unfolded band's shift and slope at one pair of k-points then give the values with the dopant, and those with the same carriers in a uniform background in its place. Those points lie away from the array's Bragg planes, on HSE06's surface for the nearest of 0.5, 1, 2 or 3 carriers in the cell. An ordered array also slows an orbital just by mixing in the host's states that it folds nearby, as a random alloy wouldn't. So the slope is divided by that which the same mixture of up to 14 of the nearest would have in the rigid bands. The Fermi level and the edges keep the array's repulsion between those states, except among nearly level ones, whose mean is taken. The optical mass is ne²/ε₀ωp², with ωp unscreened, so a measured plasma edge lies lower by about √ε∞. It has no enhancement by phonons. None of these functionals has the carriers' dynamical screening, which narrows a real doped crystal's gap, and only the hybrid has part of their exchange. The absorption edge is the lowest vertical transition that the carriers don't block, whether or not it's allowed, with no excitons or band tails. The band that holds no carriers is taken to shift as its edge does. The array folds host states near the conduction edge onto each other, and the dopant's self-consistent potential mixes them. The scattering potential is the root-mean-square matrix element between those that first become nearly level, about 0.98 eV from the edge and 0.45 Å⁻¹ apart, times the cell's volume. Where a second band is nearly level at the same wavevector, the mean includes the element with it too, which may be zero by symmetry. In the Born approximation the rate of scattering between them goes as its square. It isn't a mobility, and says nothing of scattering between other states. It's left out where the dopant mixes them strongly with further levels.", "known_error": "The masses missed our check against measured plasma energies: for 10 pairs of host and dopant, HSE06's median error was 32%, and the meta-GGAs' 19 to 34%. In HSE06, Mo in In₂O₃ got no mass, and counts as a miss. P in Ge was within 1%, Sn in In₂O₃ about 10% too light, C in GaAs 45% too heavy, and Nb in SrTiO₃ 65% too light. Two labs' masses for Al in ZnO themselves differ by a factor of 1.8. The rise of the absorption edge, or of the Fermi level over the valence edge, missed our check: for 10 donors in oxides and GaN, HSE06's was always above the measured one, by a median of 0.24 eV, or 82%, and the meta-GGAs' by 0.23 to 0.29 eV. It had the right order in 39 of the 41 pairs of one lab's samples that differ by over 0.05 eV. The gap's narrowing by carriers missed our check: for Si in β-Ga₂O₃ and Zn in GaAs, HSE06 gave only about 12% of that inferred from measurements, and the meta-GGAs about 5%. In our tests on F in ZnO and Al in Si, a cutoff of 620 eV with finer grids moved the meta-GGAs' change of gap, Fermi level and mass by at most 1%. For Al in 54 atoms of Si, a finer k-mesh moved HSE06's by 3%, 1% and under 1%. The array's shape matters. For 147 dopants in two shapes of cell, scaled to one concentration, r²SCAN's change of gap differed by a median of 0.012 eV (28% of it), and for one in ten by over 0.04 eV, or more than its own size. Between two shapes of cell, for 120 donors and acceptors in r²SCAN, the dopant's effect on the Fermi level differed by a median of 0.006 eV (2% of its depth), and for one in ten by over 0.04 eV (9%). Its effect on the mass differed by under 4% of the mass for nine in ten.", "HSE06, a screened hybrid": {"k_mesh": "2×2×2, shifted off Γ", "spin": "It was run without spin.", "outcome": "Each dopant gives 1 free electron to the host's conduction band, or 4.9×10²⁰ cm⁻³.", "undoped_gap_eV": 1.556, "gap_change_eV": -0.068, "conduction_edge": {"shift_eV": -0.109, "weight_kept_percent": 99, "on_the_dopant_percent": 0.9}, "valence_edge": {"shift_eV": -0.041, "weight_kept_percent": 94, "on_the_dopant_percent": 0.2}, "free_electrons": {"with_the_dopant": {"fermi_level_above_the_conduction_edge_eV": 1.095, "fermi_level_above_the_valence_edge_eV": 2.583, "absorption_edge's_rise_eV": 1.179, "optical_mass_in_electron_masses": 0.316, "unscreened_plasma_energy_eV": 1.46}, "undoped_in_a_uniform_background": {"gap_change_eV": -0.058, "fermi_level_above_the_conduction_edge_eV": 1.124, "absorption_edge's_rise_eV": 1.219, "optical_mass_in_electron_masses": 0.311, "unscreened_plasma_energy_eV": 1.47}, "undoped_with_rigid_bands": {"fermi_level_above_the_conduction_edge_eV": 1.107, "absorption_edge's_rise_eV": 1.259, "optical_mass_in_electron_masses": 0.314, "optical_mass_by_axis": {"across c": 0.326, "along c": 0.293}, "unscreened_plasma_energy_eV": 1.46, "states_at_the_fermi_level_per_eV_cm3": 1e+21}}, "band_at_the_fermi_surface": {"slope_over_the_undoped_band's": 0.99, "with_only_the_seven_nearest_put_down_to_the_array": 0.99, "with_the_array's_own_slowing": 0.98, "weight_kept_percent": 97, "on_the_dopant_percent": 1.5, "mostly_in_its_shell": "s", "on_the_replaced_atom_when_undoped_percent": 1.5}, "scattering_potential_for_electrons_eV_ang3": 53.0}, "r²SCAN, a meta-GGA": {"k_mesh": "4×4×4, shifted off Γ", "spin": "It was run without spin.", "outcome": "Each dopant gives 1 free electron to the host's conduction band, or 4.9×10²⁰ cm⁻³.", "undoped_gap_eV": 1.12, "gap_change_eV": -0.032, "conduction_edge": {"shift_eV": -0.068, "weight_kept_percent": 99, "on_the_dopant_percent": 0.9}, "valence_edge": {"shift_eV": -0.036, "weight_kept_percent": 94, "on_the_dopant_percent": 0.2}, "free_electrons": {"with_the_dopant": {"fermi_level_above_the_conduction_edge_eV": 1.071, "fermi_level_above_the_valence_edge_eV": 2.16, "absorption_edge's_rise_eV": 1.182, "optical_mass_in_electron_masses": 0.337, "unscreened_plasma_energy_eV": 1.41}, "undoped_in_a_uniform_background": {"gap_change_eV": -0.014, "fermi_level_above_the_conduction_edge_eV": 1.1, "absorption_edge's_rise_eV": 1.229, "optical_mass_in_electron_masses": 0.332, "unscreened_plasma_energy_eV": 1.43}, "undoped_with_rigid_bands": {"fermi_level_above_the_conduction_edge_eV": 1.096, "absorption_edge's_rise_eV": 1.239, "optical_mass_in_electron_masses": 0.332, "optical_mass_by_axis": {"across c": 0.344, "along c": 0.31}, "unscreened_plasma_energy_eV": 1.42, "states_at_the_fermi_level_per_eV_cm3": 1.1e+21}, "rigid_bands'_change_with_spin_orbit_coupling": {"fermi_level's_depth_eV": 0.002, "optical_mass_percent": 0}}, "band_at_the_fermi_surface": {"slope_over_the_undoped_band's": 0.98, "with_only_the_seven_nearest_put_down_to_the_array": 0.98, "with_the_array's_own_slowing": 0.97, "weight_kept_percent": 96, "on_the_dopant_percent": 1.6, "mostly_in_its_shell": "s", "on_the_replaced_atom_when_undoped_percent": 1.5}, "scattering_potential_for_electrons_eV_ang3": 50.0}, "TASK, a meta-GGA made for band gaps": {"k_mesh": "4×4×4, shifted off Γ", "spin": "It was run without spin.", "outcome": "Each dopant gives 1 free electron to the host's conduction band, or 4.9×10²⁰ cm⁻³.", "undoped_gap_eV": 2.083, "gap_change_eV": -0.048, "conduction_edge": {"shift_eV": -0.082, "weight_kept_percent": 99, "on_the_dopant_percent": 0.8}, "valence_edge": {"shift_eV": -0.034, "weight_kept_percent": 94, "on_the_dopant_percent": 0.2}, "free_electrons": {"with_the_dopant": {"fermi_level_above_the_conduction_edge_eV": 0.935, "fermi_level_above_the_valence_edge_eV": 2.97, "absorption_edge's_rise_eV": 1.03, "optical_mass_in_electron_masses": 0.346, "unscreened_plasma_energy_eV": 1.4}, "undoped_in_a_uniform_background": {"gap_change_eV": -0.04, "fermi_level_above_the_conduction_edge_eV": 0.964, "absorption_edge's_rise_eV": 1.067, "optical_mass_in_electron_masses": 0.338, "unscreened_plasma_energy_eV": 1.41}, "undoped_with_rigid_bands": {"fermi_level_above_the_conduction_edge_eV": 0.955, "absorption_edge's_rise_eV": 1.098, "optical_mass_in_electron_masses": 0.34, "optical_mass_by_axis": {"across c": 0.357, "along c": 0.31}, "unscreened_plasma_energy_eV": 1.41, "states_at_the_fermi_level_per_eV_cm3": 1.1e+21}}, "band_at_the_fermi_surface": {"slope_over_the_undoped_band's": 0.98, "with_only_the_seven_nearest_put_down_to_the_array": 0.98, "with_the_array's_own_slowing": 0.97, "weight_kept_percent": 97, "on_the_dopant_percent": 1.3, "mostly_in_its_shell": "s", "on_the_replaced_atom_when_undoped_percent": 1.3}, "scattering_potential_for_electrons_eV_ang3": 59.0}, "LAK, a meta-GGA made for gaps and bonding": {"k_mesh": "4×4×4, shifted off Γ", "spin": "It was run without spin.", "outcome": "Each dopant gives 1 free electron to the host's conduction band, or 4.9×10²⁰ cm⁻³.", "undoped_gap_eV": 1.469, "gap_change_eV": -0.039, "conduction_edge": {"shift_eV": -0.075, "weight_kept_percent": 99, "on_the_dopant_percent": 1.0}, "valence_edge": {"shift_eV": -0.036, "weight_kept_percent": 94, "on_the_dopant_percent": 0.2}, "free_electrons": {"with_the_dopant": {"fermi_level_above_the_conduction_edge_eV": 0.988, "fermi_level_above_the_valence_edge_eV": 2.417, "absorption_edge's_rise_eV": 1.09, "optical_mass_in_electron_masses": 0.343, "unscreened_plasma_energy_eV": 1.4}, "undoped_in_a_uniform_background": {"gap_change_eV": -0.003, "fermi_level_above_the_conduction_edge_eV": 1.017, "absorption_edge's_rise_eV": 1.155, "optical_mass_in_electron_masses": 0.337, "unscreened_plasma_energy_eV": 1.41}, "undoped_with_rigid_bands": {"fermi_level_above_the_conduction_edge_eV": 1.016, "absorption_edge's_rise_eV": 1.157, "optical_mass_in_electron_masses": 0.337, "optical_mass_by_axis": {"across c": 0.348, "along c": 0.316}, "unscreened_plasma_energy_eV": 1.41, "states_at_the_fermi_level_per_eV_cm3": 1.1e+21}}, "band_at_the_fermi_surface": {"slope_over_the_undoped_band's": 0.98, "with_only_the_seven_nearest_put_down_to_the_array": 0.98, "with_the_array's_own_slowing": 0.96, "weight_kept_percent": 95, "on_the_dopant_percent": 1.8, "mostly_in_its_shell": "s", "on_the_replaced_atom_when_undoped_percent": 1.5}, "scattering_potential_for_electrons_eV_ang3": 83.0}, "agreement": "The methods agree on the number of free carriers. At the undoped lattice the gap narrows in HSE06, r²SCAN, TASK and LAK. Against the rigid bands', the optical mass changes by no more than 8% in HSE06, r²SCAN, TASK and LAK."}, "run_times": ["PBEsol relaxation of a doped cell in VASP, 6 runs (72 atoms): 318 to 655 s each on 16 vCPUs (AMD EPYC).", "r²SCAN relaxation of a doped cell in VASP, 2 runs (72 atoms): 1,318 to 2,307 s each on 32 vCPUs (AMD EPYC).", "r²SCAN bands of the doped cell in VASP (72 atoms): 1,360 s on 32 vCPUs (Intel Xeon).", "r²SCAN stress of the doped cell in VASP (72 atoms): 1,117 s on 32 vCPUs (AMD EPYC).", "r²SCAN stress of the undoped cell in VASP (72 atoms): 934 s on 32 vCPUs (AMD EPYC).", "r²SCAN bands of the undoped cell in VASP (72 atoms): 1,562 s on 32 vCPUs (AMD EPYC).", "r²SCAN bands of the undoped cell with carriers in a uniform background in VASP (72 atoms): 929 s on 32 vCPUs (AMD EPYC).", "TASK bands of the doped cell in VASP (72 atoms): 1,357 s on 32 vCPUs (AMD EPYC).", "TASK bands of the undoped cell in VASP (72 atoms): 1,154 s on 32 vCPUs (Intel Xeon).", "TASK bands of the undoped cell with carriers in a uniform background in VASP (72 atoms): 1,130 s on 32 vCPUs (Intel Xeon).", "LAK bands of the doped cell in VASP (72 atoms): 1,051 s on 32 vCPUs (AMD EPYC).", "LAK bands of the undoped cell in VASP (72 atoms): 856 s on 32 vCPUs (AMD EPYC).", "LAK bands of the undoped cell with carriers in a uniform background in VASP (72 atoms): 986 s on 32 vCPUs (AMD EPYC).", "HSE06 bands of the doped cell in VASP (72 atoms): 10,507 s on 32 vCPUs (AMD EPYC).", "HSE06 bands of the undoped cell in VASP (72 atoms): 9,563 s on 32 vCPUs (AMD EPYC).", "HSE06 bands of the undoped cell with carriers in a uniform background in VASP (72 atoms): 7,995 s on 32 vCPUs (AMD EPYC)."]}